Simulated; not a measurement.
{"formula": "Au6SiBi2", "space_group": "Fm-3m", "property": "relaxed structure and formation energy", "method": {"name": "r²SCAN", "program": "dft", "known_error": "On compounds other than oxides and halides in our tests, it missed measured formation enthalpies by 0.06 eV per atom and volumes by 1.6% on average. Its competing phases and elements may have used any of our builds. Put on one zero, their energies agreed within 0.13 meV per atom in nine of ten, but about one magnetic run in fifty ended in another state."}, "notes": ["A learned potential took the relaxation's first steps, and DFT finished it. No distortion of lower symmetry was looked for, except any that an order of spins or orbitals brings, so the crystal may be unstable against one.", "The values with spin–orbit coupling rest on a further run, with no atom moved. All the others leave it out. In our tests on four compounds of Pb, formation energies lay 0.12 eV per atom below measured enthalpies on average without the coupling, and 0.03 below with it.", "The hull is built from a list of measured and predicted phases of these elements, in the same method. Most of those were relaxed by a learned potential and then loosely by DFT, which in a few left the potential's cell as it was.", "In our tests the cohesive energies of 22 transition metals missed by 0.4 eV per atom on average, and a compound carries its elements' errors in proportion.", "Without spin–orbit coupling, which lowers free atoms of Tl, Pb, Bi and Po, the cohesive energy is too high.", "The states at the Fermi level are averaged over about 0.1 eV.", "The formation energy is relative to fcc Au, diamond Si and rhombohedral Bi.", "Our list of phases has no other structure of this formula, so none was compared."], "caution": "Some of these results are doubtful; see the notes after them.", "values": {"formation_energy_eV_per_atom": 0.088, "energy_above_hull_meV_per_atom": 104, "cohesive_energy_eV_per_atom": 3.22, "band_gap_eV": 0.0, "states_at_fermi_level_per_eV_per_atom": 0.37, "unenhanced_sommerfeld_coefficient_mJ_per_K2_per_mol_of_atoms": 0.86, "density_g_per_cm3": 14.61, "volume_Å3_per_atom": 20.56, "magnetic_order": "none", "formation_energy_with_spin_orbit_eV_per_atom": 0.121, "band_gap_with_spin_orbit_eV": 0.0, "states_at_fermi_level_with_spin_orbit_per_eV_per_atom": 0.43, "dimensions_of_bonding": 3, "is_polar": false, "nearest_neighbours_Å": {"Au–Si": 2.46, "Au–Bi": 3.2}, "neighbours": {"Au": "1 Si at 2.46 Å, 4 Au at 2.92 Å and 4 Bi at 3.20 Å", "Si": "6 Au at 2.46 Å [octahedron]", "Bi": "12 Au at 3.20 Å [cuboctahedron]"}, "shortest_distances_of_other_pairs_Å": {"Si–Bi": 3.92}, "lowest_mixture_of_other_formulas": [{"formula": "Au4Si", "space_group": "I-42m", "share_of_atoms": 0.556, "formation_energy_eV_per_atom": -0.019, "structure_is_from": "OQMD"}, {"formula": "AuBi", "space_group": "P6_3/mmc", "share_of_atoms": 0.444, "formation_energy_eV_per_atom": -0.012, "structure_is_from": "Alexandria"}], "energy_above_that_mixture_meV_per_atom": 104}, "structure": {"cell": {"a": 9.045}, "sites": [["Au", "24e", 0.272, 0, 0], ["Si", "4a", 0, 0, 0], ["Bi", "8c", 0.25, 0.25, 0.25]], "relaxed_in": "r²SCAN", "before_relaxation": {"source": "a calculated one from the Alexandria database", "space_group": "Fm-3m", "cell": {"a": 9.11}, "sites": [["Au", "24e", 0.2713, 0, 0], ["Si", "4a", 0, 0, 0], ["Bi", "8c", 0.25, 0.25, 0.25]]}}, "notes_on_the_results": {"notes": ["In a separate calculation of its elastic constants at 0 K, a strain lowered the structure's energy, so it came out mechanically unstable. These values are for it undistorted.", "No lower state came from starting with parallel or opposed spins."]}, "run_times": {"relaxation_and_ground_state": ["The learned potential PET-MAD, first guess at the structure, which DFT may not use (9 atoms): 17 s on 4 vCPUs (Intel Xeon).", "r²SCAN single point, 7 runs (9 atoms): from 6 s (6×6×6 k-mesh, light settings) to 10 s (6×6×6 k-mesh, spin-polarised, light settings) on 4 vCPUs (AMD EPYC), summing to 60 s.", "r²SCAN single point, 2 runs (18 atoms, 108 k-points, spin-polarised, light settings): 12 to 13 s each on 16 vCPUs (AMD EPYC).", "r²SCAN relaxation (9 atoms, 6×6×6 k-mesh, 4 steps): 11 s on 4 vCPUs (AMD EPYC).", "r²SCAN single point with band energies (9 atoms, 6×6×6 k-mesh, bands at 68 k-points): 13 s on 4 vCPUs (AMD EPYC).", "r²SCAN single point with density of states (9 atoms, 5×5×5 k-mesh, 10×10×10 k-mesh for the density of states): 13 s on 4 vCPUs (AMD EPYC).", "r²SCAN+SOC single point with density of states (9 atoms, 5×5×5 k-mesh, 10×10×10 k-mesh for the density of states): 13 s on 16 vCPUs (AMD EPYC).", "Together these used 18 vCPU-minutes."]}}